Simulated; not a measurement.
{"formula": "CsTlWBr6", "space_group": "P-31c", "property": "a calculation that gave no result", "of": {"calculation": "magnetocrystalline anisotropy", "settings": {"functional": "r2SCAN", "self-consistent": false}}, "method": {"name": "magnetocrystalline anisotropy, for the crystal as relaxed in r²SCAN+U+rVV10 (U = 3 eV on W)", "program": "dft"}, "notes": ["The remaining notes are on the crystal's structure and ground state.", "The magnetic orders were compared without spin–orbit coupling, which is strong on W, and can change which is lowest.", "r²SCAN+U+rVV10 can choose the wrong magnetic order, or give one to a crystal that really has none."], "caution": "The crystal's structure or ground state is in some doubt; see the notes after the results.", "structure": {"cell": {"a": 8.028, "c": 12.685}, "sites": [["Cs", "2b", 0, 0, 0], ["Tl", "2c", "1/3", "2/3", 0.25], ["W", "2d", "2/3", "1/3", 0.25], ["Br", "12i", 0.0689, 0.4131, 0.6329]], "relaxed_in": "r²SCAN+U+rVV10 (U = 3 eV on W)", "starting_structure": "a calculated one from the Alexandria database"}, "ground_state": {"method": "r²SCAN+U+rVV10", "program": "dft", "energy_above_hull_meV_per_atom": 118, "magnetic_order": "ferromagnetic"}, "notes_on_the_results": {"notes": ["The anisotropy is not settled, since the spins' response to spin–orbit coupling could not be solved in second variation. Self-consistent runs, which don't need that response, weren't made.", "The remaining notes are on the crystal's structure and ground state.", "The spins lie 7.9 Å or more apart and hardly couple, so they would be paramagnetic at all but the lowest temperatures.", "The gap in r²SCAN+U+rVV10 may be too narrow, but a U on Mo or W can also open a gap in a crystal that is really a metal."]}, "run_times": {"this_calculation": ["r²SCAN single point with force-theorem magnetic anisotropy, stopped by an error (18 atoms, 18 k-points, spin-polarised): 57 s on 16 vCPUs (Intel Xeon).", "r²SCAN single point, 2 runs (18 atoms, spin-polarised): 83 s (18 k-points) and 84 s (24 k-points) on 4 vCPUs (Intel Xeon).", "pymatgen, Ewald sums of magnetic dipoles: 1 s on 4 vCPUs (AMD EPYC).", "Together these used 26 vCPU-minutes."]}}